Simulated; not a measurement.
{"formula": "C6H18I4N2Pb", "space_group": "P2_1/c", "property": "Bader charges", "method": {"name": "r²SCAN+rVV10, with Bader's analysis of the density", "program": "our DFT code", "known_error": "In our tests on over 100 crystals, our DFT code's and VASP's mean charges of an element differed by 0.01 e in the median, and by about 0.3 e at most, in perchlorates, where our DFT code's match a calculation with all the electrons."}, "notes": ["Sites are numbered by element in the order of the structure's list, and are given only where an element's atoms differ by 0.05 e or more.", "A Bader charge is not an oxidation state: in a salt it's usually smaller, and in an alloy it also counts how the atoms share the space.", "Our own script averages the atoms' charges, and gives any maximum of the density on a bond between two like atoms of a non-metal or metalloid to those atoms.", "The values leave out spin–orbit coupling.", "The remaining notes are on the crystal's structure and ground state.", "Without spin–orbit coupling, the gap in r²SCAN+rVV10 of a halide of Tl or Pb is typically about 10% too narrow.", "With spin–orbit coupling a gap in r²SCAN+rVV10 is usually too narrow, so it needn't be nearer the real one than the gap without."], "caution": "The crystal's structure or ground state is in some doubt; see the notes after the results.", "structure": {"cell": {"a": 11.605, "b": 8.349, "c": 9.054, "beta": 107.35}, "sites": [["N", "4e", 0.2447, 0.0051, 0.6767], ["H", "4e", 0.1764, 0.538, 0.0843], ["H", "4e", 0.211, 0.0245, 0.7683], ["H", "4e", 0.2693, 0.1164, 0.6457], ["H", "4e", 0.3105, 0.7223, 0.251], ["H", "4e", 0.3426, 0.6909, 0.9965], ["H", "4e", 0.4115, 0.5625, 0.3281], ["H", "4e", 0.3853, 0.0959, 0.4821], ["H", "4e", 0.4798, 0.7214, 0.1413], ["H", "4e", 0.4918, 0.5846, 0.8478], ["Pb", "2a", 0, 0, 0], ["C", "4e", 0.3479, 0.6105, 0.223], ["C", "4e", 0.4069, 0.6346, 0.0966], ["C", "4e", 0.4582, 0.0178, 0.5486], ["I", "4e", 0.0529, 0.6836, 0.8276], ["I", "4e", 0.2805, 0.0825, 0.0798]], "relaxed_in": "r²SCAN+rVV10", "starting_structure": "a measured one from the Crystallography Open Database"}, "values": {"mean_charges_e": {"N": -1.12, "H": 0.17, "Pb": 1.02, "C": 0.1, "I": -0.62}, "charges_of_unlike_sites_e": {"H1": 0.46, "H2": 0.46, "H3": 0.46, "H4": 0.06, "H5": 0.02, "H6": 0.06, "H7": 0.0, "H8": 0.02, "H9": 0.0, "C1": 0.27, "C2": 0.02, "C3": 0.02}, "mean_basin_volumes_Å3": {"N": 13.2, "H": 5.7, "Pb": 26.6, "C": 8.2, "I": 52.9}}, "ground_state": {"method": "r²SCAN+rVV10", "program": "our DFT code", "energy_above_hull_meV_per_atom": 42, "magnetic_order": "none"}, "notes_on_the_results": {"notes": ["The remaining notes are on the crystal's structure and ground state.", "The ground state's band edges weren't searched for again with spin–orbit coupling, so its gap with that may be too wide."]}, "run_times": {"this_property": ["Our DFT code, r²SCAN+rVV10 single point with Bader charges (62 atoms, 48 k-points): 34 s on 16 vCPUs (AMD EPYC)."]}}